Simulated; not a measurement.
{"material": "amorphous SiO₂/largely crystalline HfO₂ with an oxide layer of 50% Dy and 50% La, at 3.6×10¹⁴ cations/cm²", "family": "thinner and thicker dipole layers between amorphous silica and largely crystalline hafnia", "design": {"dopant": "La", "codopant": "Dy", "share": 50, "cations": 4}, "added_cations_1e14_per_cm2": {"Dy": 1.81, "La": 1.81}, "method": "Learned potentials made this structure. NEP89 quenched the two films, and PET-MAD relaxed them, and then, with every mass set to 25 u, melted the middle of the stack at 5000 K, held it at 3200 K for 4.5 ps, cooled it to 1400 K in 9 ps and then to 100 K, and relaxed it. r²SCAN in our DFT code at 500 eV (PAW, Γ point, dipole correction) then relaxed it for up to 12 steps, towards 0.12 eV/Å. Atoms tagged 0 stayed where the potentials put them, and those tagged 2 moved as one body. The undoped stacks' and crystalline oxides' values were calculated beforehand in our DFT code, with the same PAW files. A threshold shift is the vacuum step of a blank, which is the same stack with a layer of HfO₂, less this stack's. The learned potential is poor for open 4f shells, so it melted Y in place of Dy, and only the DFT relaxation tells the two apart. There Dy is trivalent, with its 4f electrons held in the core, so their levels are left out of the gap. The blank's layer has as many cations as this one. What HSE06 adds to the blank is taken from a blank with eight. No cell was tested for whether bonds still join the silica to the hafnia.", "check_against_measurements": "At this dose the method failed its check. With La, Al and Y, mean shifts from the blank were 0.165 V off, where predicting no shift gives 0.166, though the three came out in the measured order. From the stack with no layer, which wasn't the check's zero, they were 0.05 V off. The measured values were interpolated or scaled from other doses, and the other elements and quantities are unchecked at this one. Measured with Dy alone, in other stacks: about −0.25 V from a 1 nm cap, of which an unknown share reached the interface (Van Elshocht et al., Journal of Vacuum Science and Technology B 27, 209, 2009). Measured with La alone, in other stacks: −55 mV for each 10¹⁴/cm² (Suarez-Segovia et al., IEEE Electron Device Letters), and −0.35 V from a cap of unknown dose (Sato et al., VLSI Symposium 2008).", "limits": "There is no silicon channel, gate metal or fixed charge, and the layer was put at the interface by hand. The potentials have no explicit long-range electrostatics. PET-MAD's energies favour large dipoles more than r²SCAN's do, so it probably exaggerates differences between layers. The slab's free faces can set its gap. The melt's height is fixed by an assumed volume for each oxide, which the added thickness mostly repeats.", "note": "This is one small glass. Its step scatters from glass to glass by 0.6 to 1.2 V, depending on the layer, so only the mean of many is a prediction. A state's shares are as our DFT code divides it among the atoms, and another division would give other shares.", "caution": "Some of these results are doubtful; see the notes after them.", "zero_of_the_shifts": "The blank only adds HfO₂ to HfO₂, which should shift nothing, yet its vacuum step lies 0.21 ± 0.05 V from that of the stack with no layer, for an unknown cause. So the zero of these shifts is unsure by about that much, and those from the blank were mostly more negative than the measured ones.", "threshold_shift_of_all_cells_V": {"mean": -0.312, "standard_error": 0.072, "cells": 128, "mean_from_the_stack_with_no_layer": -0.099}, "r2SCAN": {"vacuum_step_hafnia_less_silica_eV": -0.764, "slab_gap_eV": 4.378, "highest_filled_state_shares": {"O": 0.92, "Si": 0.01, "Hf": 0.02, "Dy": 0.0, "La": 0.05}, "lowest_empty_state_shares": {"O": 0.4, "Si": 0.0, "Hf": 0.59, "Dy": 0.0, "La": 0.0}, "threshold_shift_V": -0.616, "largest_force_left_eV_per_angstrom": 0.109, "dopants": {"Dy": {"effective_coordination_number": 5.7, "oxygen_bond_angstrom": 2.23, "share_of_its_oxygens_on_Si": 0.33, "share_of_its_oxygens_on_Hf": 0.83}, "La": {"effective_coordination_number": 3.99, "oxygen_bond_angstrom": 2.341, "share_of_its_oxygens_on_Si": 0.44, "share_of_its_oxygens_on_Hf": 0.89}}, "Si_O_Si_bridges": 44, "oxygens_on_one_Si": 8, "O_O_bonds": 0}, "structure_from_the_learned_potentials": {"cell_angstrom": [10.5, 10.5, 28.0], "elements": "O O Si O O O O O O O Si O O O Si Si O O Si Si O O Si Si O O Si O Si Si O Si Si Si Si Si O Si Si O Si O Si O O O O O Si O O O O O O Si O O O O O O O Si O O Si O O O O O Hf O O Hf O O O O O Hf Hf Hf O Hf O O O O Hf O O O Hf O O Hf Hf O O O O O O O Hf O O O Hf Hf Hf O O O O O O O O Hf O O O Hf Hf Hf O Hf O Hf O O Hf O O O O Hf Hf Hf O O Dy La O O La O O Dy O O", "tags": "0101110100101101000010010111110001110000000001010000111101111101111110002112122122111122222122111122112112122111211221212211211212222112112212211111111111", "positions_angstrom": [[8.918, 8.432, 8.381], [4.211, 10.037, 9.66], [9.775, 1.052, 7.148], [6.747, 9.062, 9.642], [8.888, 8.744, 11.071], [5.297, 3.435, 14.573], [4.837, 8.443, 7.979], [7.959, 5.362, 14.206], [6.283, 1.078, 8.595], [0.777, 1.049, 6.56], [1.386, 6.919, 12.934], [5.702, 6.305, 5.551], [2.063, 0.632, 12.525], [4.87, 6.584, 9.964], [7.134, 6.383, 6.423], [1.121, 1.964, 12.461], [3.78, 4.45, 5.296], [2.109, 9.531, 5.435], [1.842, 8.138, 6.277], [5.511, 2.351, 7.95], [2.0, 8.366, 12.365], [2.535, 3.349, 7.25], [4.111, 5.93, 5.947], [8.104, 5.008, 10.237], [6.579, 3.515, 7.727], [8.079, 8.704, 13.575], [0.635, 1.015, 9.835], [2.07, 3.294, 12.357], [9.342, 8.473, 12.617], [8.115, 8.198, 9.748], [4.159, 5.885, 7.571], [8.142, 3.76, 7.449], [2.794, 3.078, 8.819], [10.497, 3.01, 14.9], [2.53, 4.566, 11.374], [8.878, 4.505, 13.146], [8.94, 2.442, 6.848], [2.239, 0.499, 6.134], [9.228, 8.556, 6.791], [8.087, 7.658, 6.021], [5.133, 6.892, 8.414], [8.111, 5.044, 6.424], [3.501, 2.99, 5.985], [4.367, 2.756, 9.018], [4.866, 2.257, 6.475], [0.126, 1.839, 11.161], [2.849, 6.98, 5.628], [6.556, 4.661, 10.633], [3.508, 9.333, 8.309], [3.264, 0.193, 7.415], [6.653, 6.576, 7.965], [2.259, 8.384, 7.846], [8.131, 6.603, 10.002], [4.093, 4.788, 11.756], [1.364, 2.773, 15.73], [1.319, 9.772, 12.002], [0.204, 7.961, 6.333], [2.337, 4.263, 9.806], [6.25, 0.565, 11.234], [10.353, 9.772, 12.768], [1.654, 5.853, 11.722], [8.036, 3.116, 13.222], [8.663, 4.085, 8.96], [5.847, 10.453, 9.809], [1.083, 10.037, 10.392], [10.358, 5.203, 17.214], [5.392, 5.67, 11.22], [1.912, 1.792, 9.264], [9.052, 4.81, 11.56], [9.102, 10.183, 6.538], [2.8, 1.732, 5.203], [9.939, 0.973, 8.768], [10.336, 8.077, 22.371], [5.013, 10.459, 19.196], [8.692, 2.702, 18.614], [6.836, 2.829, 22.373], [1.609, 5.25, 19.158], [1.589, 4.122, 22.745], [3.336, 1.354, 20.983], [4.972, 6.254, 15.342], [10.334, 9.328, 20.787], [3.336, 2.828, 22.371], [5.076, 1.185, 17.603], [10.326, 9.219, 18.607], [3.187, 5.152, 17.118], [8.639, 6.459, 17.497], [8.586, 1.683, 22.797], [3.336, 6.605, 20.985], [6.837, 6.604, 20.985], [8.584, 9.372, 22.745], [8.586, 5.492, 21.272], [5.118, 2.665, 19.041], [10.337, 6.606, 20.981], [1.585, 1.681, 22.795], [1.765, 1.25, 17.276], [7.381, 1.274, 14.874], [1.522, 7.982, 18.975], [10.293, 3.88, 18.725], [3.336, 8.078, 22.372], [5.086, 1.682, 22.797], [0.021, 0.173, 17.051], [10.319, 7.721, 17.084], [10.336, 1.355, 20.984], [3.535, 2.466, 17.091], [5.101, 7.973, 18.809], [5.087, 6.932, 22.797], [4.973, 6.529, 17.301], [6.835, 9.327, 20.788], [10.335, 4.079, 20.791], [0.09, 1.864, 13.707], [6.857, 9.007, 18.659], [7.108, 3.338, 15.145], [6.837, 8.077, 22.372], [3.239, 7.653, 17.168], [9.236, 2.872, 15.873], [5.082, 4.123, 22.746], [8.583, 4.124, 22.747], [6.605, 2.451, 17.038], [6.836, 1.355, 20.985], [5.122, 5.192, 18.937], [8.588, 6.931, 22.797], [5.086, 0.242, 21.272], [8.592, 7.901, 18.899], [1.62, 0.016, 19.078], [3.336, 4.078, 20.787], [3.384, 3.821, 18.651], [6.888, 3.781, 18.62], [1.585, 0.242, 21.27], [7.182, 4.913, 16.936], [5.086, 5.492, 21.273], [5.085, 9.372, 22.745], [8.585, 0.243, 21.272], [6.836, 4.077, 20.789], [1.471, 2.719, 18.626], [3.309, 9.081, 18.676], [1.584, 9.372, 22.743], [8.591, 10.399, 19.041], [8.558, 5.231, 19.15], [3.336, 9.326, 20.788], [10.336, 2.828, 22.373], [1.517, 6.558, 17.55], [1.585, 5.492, 21.273], [1.585, 6.932, 22.797], [3.364, 10.462, 17.132], [8.429, 1.052, 16.97], [7.9, 0.794, 12.788], [10.241, 7.162, 12.93], [2.014, 6.384, 14.288], [3.376, 4.475, 14.806], [6.585, 10.295, 17.171], [5.894, 6.592, 12.405], [6.654, 7.079, 14.287], [10.323, 4.337, 13.928], [6.912, 7.512, 16.94]]}, "structure_after_r2SCAN": {"cell_angstrom": [10.5, 10.5, 28.0], "elements": "O O Si O O O O O O O Si O O O Si Si O O Si Si O O Si Si O O Si O Si Si O Si Si Si Si Si O Si Si O Si O Si O O O O O Si O O O O O O Si O O O O O O O Si O O Si O O O O O Hf O O Hf O O O O O Hf Hf Hf O Hf O O O O Hf O O O Hf O O Hf Hf O O O O O O O Hf O O O Hf Hf Hf O O O O O O O O Hf O O O Hf Hf Hf O Hf O Hf O O Hf O O O O Hf Hf Hf O O Dy La O O La O O Dy O O", "tags": "0101110100101101000010010111110001110000000001010000111101111101111110002112122122111122222122111122112112122111211221212211211212222112112212211111111111", "positions_angstrom": [[8.918, 8.432, 8.381], [4.192, 10.034, 9.663], [9.775, 1.052, 7.148], [6.735, 9.092, 9.642], [8.947, 8.805, 11.008], [5.36, 3.507, 14.344], [4.837, 8.443, 7.979], [8.058, 5.567, 14.045], [6.283, 1.078, 8.595], [0.777, 1.049, 6.56], [1.371, 7.02, 13.116], [5.702, 6.305, 5.551], [2.093, 0.672, 12.528], [4.851, 6.55, 9.943], [7.134, 6.383, 6.423], [1.138, 1.988, 12.419], [3.78, 4.45, 5.296], [2.109, 9.531, 5.435], [1.842, 8.138, 6.277], [5.511, 2.351, 7.95], [2.048, 8.415, 12.49], [2.535, 3.349, 7.25], [4.111, 5.93, 5.947], [8.128, 5.067, 10.185], [6.579, 3.515, 7.727], [8.099, 8.852, 13.477], [0.661, 0.994, 9.815], [2.11, 3.292, 12.313], [9.37, 8.573, 12.561], [8.104, 8.245, 9.742], [4.159, 5.885, 7.571], [8.142, 3.76, 7.449], [2.794, 3.078, 8.819], [10.528, 3.198, 14.728], [2.59, 4.586, 11.394], [8.968, 4.701, 12.992], [8.94, 2.442, 6.848], [2.239, 0.499, 6.134], [9.228, 8.556, 6.791], [8.087, 7.658, 6.021], [5.133, 6.892, 8.414], [8.111, 5.044, 6.424], [3.501, 2.99, 5.985], [4.367, 2.756, 9.018], [4.866, 2.257, 6.475], [0.147, 1.833, 11.122], [2.849, 6.98, 5.628], [6.611, 4.644, 10.616], [3.508, 9.333, 8.309], [3.264, 0.193, 7.415], [6.653, 6.576, 7.965], [2.259, 8.384, 7.846], [8.058, 6.659, 9.985], [4.173, 4.741, 11.72], [1.425, 2.982, 15.48], [1.377, 9.799, 12.015], [0.204, 7.961, 6.333], [2.338, 4.29, 9.824], [6.206, 0.602, 11.222], [10.398, 9.842, 12.731], [1.87, 5.869, 12.044], [8.112, 3.327, 13.039], [8.663, 4.085, 8.96], [5.823, 10.471, 9.813], [1.155, 10.032, 10.39], [10.351, 5.415, 16.829], [5.443, 5.657, 11.177], [1.925, 1.789, 9.246], [9.192, 4.964, 11.415], [9.102, 10.183, 6.538], [2.8, 1.732, 5.203], [9.939, 0.973, 8.768], [10.35, 8.289, 22.011], [5.031, 10.656, 18.847], [8.706, 2.92, 18.351], [6.85, 3.041, 22.014], [1.603, 5.469, 18.754], [1.603, 4.334, 22.385], [3.35, 1.566, 20.624], [4.952, 6.343, 15.051], [10.348, 9.54, 20.428], [3.35, 3.04, 22.011], [5.096, 1.393, 17.277], [10.338, 9.39, 18.235], [3.225, 5.349, 16.807], [8.656, 6.661, 17.132], [8.6, 1.895, 22.438], [3.35, 6.816, 20.626], [6.851, 6.816, 20.625], [8.598, 9.584, 22.386], [8.6, 5.703, 20.913], [5.119, 2.863, 18.72], [10.351, 6.818, 20.622], [1.599, 1.893, 22.436], [1.793, 1.426, 16.982], [7.487, 1.473, 14.666], [1.522, 8.187, 18.477], [10.322, 4.116, 18.366], [3.35, 8.29, 22.013], [5.1, 1.894, 22.437], [0.056, 0.372, 16.724], [10.272, 7.95, 16.662], [10.349, 1.567, 20.625], [3.566, 2.686, 16.75], [5.111, 8.165, 18.496], [5.1, 7.144, 22.438], [4.96, 6.715, 17.006], [6.849, 9.539, 20.429], [10.349, 4.291, 20.431], [0.06, 1.969, 13.62], [6.858, 9.204, 18.319], [7.166, 3.559, 14.942], [6.851, 8.288, 22.012], [3.301, 7.878, 16.786], [9.284, 3.112, 15.716], [5.096, 4.334, 22.386], [8.596, 4.336, 22.388], [6.648, 2.641, 16.767], [6.85, 1.566, 20.626], [5.137, 5.394, 18.624], [8.602, 7.143, 22.438], [5.1, 0.453, 20.913], [8.605, 8.107, 18.529], [1.654, 0.216, 18.742], [3.35, 4.29, 20.428], [3.366, 4.025, 18.33], [6.905, 3.977, 18.321], [1.599, 0.454, 20.91], [7.187, 5.095, 16.609], [5.1, 5.704, 20.913], [5.099, 9.584, 22.386], [8.598, 0.455, 20.912], [6.85, 4.289, 20.43], [1.481, 2.913, 18.302], [3.32, 9.266, 18.314], [1.598, 9.584, 22.384], [8.6, 10.593, 18.71], [8.582, 5.456, 18.792], [3.35, 9.538, 20.428], [10.35, 3.04, 22.014], [1.519, 6.778, 16.963], [1.599, 5.704, 20.913], [1.599, 7.143, 22.438], [3.392, 10.665, 16.794], [8.468, 1.255, 16.742], [7.974, 0.969, 12.636], [10.247, 7.24, 12.874], [1.778, 6.637, 14.617], [3.455, 4.506, 14.616], [6.604, 10.496, 16.843], [5.965, 6.65, 12.28], [6.673, 7.241, 14.15], [10.417, 4.501, 13.74], [6.888, 7.689, 16.592]]}, "notes_on_the_results": {"known_limit": "Where our DFT code holds a lanthanide's 4f shell in the core, it uses pslibrary's PAW files with an added f projector. That projector was set by agreement with VASP, so a repeat in VASP isn't wholly independent. "}, "run_times": ["melt and quench of 2 cells with the learned potential PET-MAD, 64 runs (154 atoms): 1,974 to 5,751 s each on 4 vCPUs (AMD EPYC, Intel Xeon).", "r²SCAN relaxation in our DFT code, 128 runs (154 atoms): 101 to 719 s each on 16 vCPUs (AMD EPYC, Intel Xeon).", "HSE06 single point in our DFT code, 4 runs (154 atoms): 476 to 935 s each on 16 vCPUs (AMD EPYC, Intel Xeon)."]}